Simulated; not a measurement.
{"formula": "Cs2LiTlF6", "space_group": "Fm-3m", "property": "band gap", "method": {"name": "HSE06, without phonons or spin–orbit coupling, but for the values that name the coupling", "program": "dft", "known_error": "In our tests on ten ionic halides to which it gave 4 to 6 eV, HSE06 was 1.1 to 2.6 eV narrower than the measured band gap."}, "notes": ["The change that spin–orbit coupling makes to the gap is from HSE06 made self-consistent with it."], "values": {"band_gap_eV": 5.45, "gap_type": "direct", "valence_top_at": "Γ", "conduction_bottom_at": "Γ", "least_direct_gap_eV": 5.45, "band_gap_with_spin_orbit_eV": 5.43, "least_direct_gap_with_spin_orbit_eV": 5.43}, "structure": {"cell": {"a": 8.766}, "sites": [["Cs", "8c", 0.25, 0.25, 0.25], ["Li", "4a", 0, 0, 0], ["Tl", "4b", 0.5, 0.5, 0.5], ["F", "24e", 0.25, 0, 0]], "relaxed_in": "r²SCAN", "starting_structure": "a calculated one from the Materials Project"}, "ground_state": {"method": "r²SCAN", "program": "dft", "energy_above_hull_meV_per_atom": 19, "band_gap_eV": 4.2, "band_gap_with_spin_orbit_eV": 4.18, "magnetic_order": "none"}, "run_times": {"this_property": ["HSE06 single point with band energies (10 atoms, 3×3×3 k-mesh, bands at 3 k-points): 8 s on 16 vCPUs (AMD EPYC).", "HSE06 single point (10 atoms, 3×3×3 k-mesh): 5 s on 16 vCPUs (AMD EPYC).", "HSE06+SOC single point (10 atoms, 3×3×3 k-mesh): 26 s on 16 vCPUs (AMD EPYC).", "Together these used 10 vCPU-minutes."]}}